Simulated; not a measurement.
{"formula": "Ba2VO4", "space_group": "P2_1/c", "property": "surface energy and band edges", "of": {"face": "(0 0 1)", "termination": "Ba, with O at 0.29 Å beneath it as cut"}, "method": {"name": "r²SCAN+U (U = 1 eV on V) on a slab", "program": "dft", "known_error": "Magnets with a gap are untested, and on ten faces of other crystals ionisation energies were on average 0.8 eV too low in r²SCAN and 0.4 eV off in HSE06, and up to 1.7 and 1.1 too low. No slab in those tests had a U."}, "notes": ["The slab was started in the crystal's magnetic order, and no other was tried at the face.", "The band edges are the crystal's own, and leave out the face's states in the gap.", "The moments are sizes, for each element's outermost atoms, however deep those lie. Each is within a sphere whose radius is about 0.4 of its atom's shortest bond, so a change in that bond at the face changes the value by that alone.", "The cut breaks 17.0 Ba–O (2.72 to 3.03 Å) bonds per nm², for the two new faces together.", "In the slab's middle, the orbitals that have a U started from the crystal's own filling. Near its faces they went on from a thinner slab's, which had started from that too. The free atoms were slightly shaken. The outer ions' other fillings weren't searched, and one may lie lower.", "The slab is bare and stoichiometric. A learned potential (PET-OMat) chose its cut and starting positions, from which r²SCAN+U relaxed it, with its middle held. A reconstruction may have been missed.", "The remaining notes are on the crystal's structure and ground state.", "r²SCAN+U can choose the wrong magnetic order, or give one to a crystal that really has none.", "A U can give moments to a compound with one d electron that really has none, as it does the metal SrVO₃, and VO₂, whose ions really pair."], "caution": "Some of these results are doubtful; see the notes after them.", "structure": {"cell": {"a": 6.128, "b": 7.69, "c": 11.645, "beta": 117.86}, "sites": [["Ba", "4e", 0.0266, 0.0043, 0.3029], ["Ba", "4e", 0.3154, 0.6564, 0.575], ["V", "4e", 0.3401, 0.2193, 0.5816], ["O", "4e", 0.142, 0.178, 0.1352], ["O", "4e", 0.2468, 0.174, 0.9268], ["O", "4e", 0.2904, 0.5078, 0.0824], ["O", "4e", 0.3357, 0.7405, 0.3313]], "relaxed_in": "r²SCAN+U (U = 1 eV on V)", "starting_structure": "a calculated one from the Materials Project", "slab": {"atoms": 84, "thickness_A": 30.9, "surface_cell": {"a": 6.13, "b": 7.69, "gamma": 90.0}}}, "values": {"surface_energy_J_per_m2": 0.59, "ionisation_energy_eV": 1.53, "electron_affinity_eV": 0.51, "filled_surface_states_above_valence_top_eV": 0.1, "tensile_surface_stress_averaged_over_directions_N_per_m": 0.6, "outer_atoms_move_out_from_slab_middle_A": {"Ba": -0.13}, "moment_within_spheres_of_topmost_atoms_μB": {"V": 0.67}, "their_moment_within_spheres_in_the_crystal_μB": {"V": 0.69}}, "ground_state": {"method": "r²SCAN+U", "program": "dft", "energy_above_hull_meV_per_atom": 0, "magnetic_order": "ferromagnetic", "kind_of_order_is_decided_in_this_method": false}, "notes_on_the_results": {"notes": ["The ionisation energy lies outside the usual range, so it may be wrong.", "A calculation of the band edges in HSE06 failed.", "The remaining notes are on the crystal's structure and ground state.", "The lowest calculated mixture of competing phases rests on the fitted energy of V, with which that metal's compounds are usually off by 0.1 eV for each of its atoms, and seldom by over 0.3. Alloys and other metal-rich compounds of V are left out in r²SCAN+U, and one of them might lower the mixture.", "The magnetic order is undecided, since the lowest states are too close to rank with confidence.", "The gap depends on the order: in r²SCAN+U and on the same k-points, another state, with opposed spins and no net moment, has a gap that is 0.11 eV wider."]}, "run_times": {"this_property": ["The learned potential PET-OMat, first guess at the structure, which DFT may not use (28 atoms): 10 s on 4 vCPUs (Intel Xeon).", "The learned potential PET-OMat, screening and relaxations of candidate slabs, 4 runs: from 1.8 min (at most 96 atoms, 1 face) to 7.1 min (at most 96 atoms, 12 faces) on 16 vCPUs, summing to 16 min.", "r²SCAN+U relaxation in a fixed cell, 9 runs (spin-polarised): from 4.2 min (28 atoms, 32 k-points, 5 steps) to 62 min (84 atoms, 12 k-points, cell with vacuum, 7 steps) on 16 vCPUs (AMD EPYC), summing to 2.7 h.", "r²SCAN+U relaxation in a fixed cell (84 atoms, 12 k-points, spin-polarised, cell with vacuum, 7 steps): 37 min on 32 vCPUs (AMD EPYC).", "r²SCAN+U single point, 12 runs (spin-polarised): from 31 s (28 atoms, 36 k-points) to 21 min (84 atoms, 15 k-points, cell with vacuum) on 16 vCPUs (AMD EPYC), summing to 56 min.", "r²SCAN+U single point (84 atoms, 20 k-points, spin-polarised, cell with vacuum): 9.6 min on 32 vCPUs (AMD EPYC).", "r²SCAN+U single point with band energies, 2 runs (84 atoms, spin-polarised, cell with vacuum): 21 min (15 k-points, bands at 17 k-points) and 24 min (20 k-points, bands at 20 k-points) on 32 vCPUs (Intel Xeon).", "r²SCAN+U single point with band energies (28 atoms, 18 k-points, bands at 1 k-point, spin-polarised): 25 s on 16 vCPUs (AMD EPYC).", "HSE06 single point with band energies (28 atoms, 18 k-points, bands at 3 k-points, spin-polarised): 6.2 min on 16 vCPUs (AMD EPYC).", "HSE06 single point, unfinished, 2 runs (56 atoms, spin-polarised, cell with vacuum): 10 h (9 k-points) and 10 h (6 k-points) on 16 vCPUs (AMD EPYC).", "Together these used 432 vCPU-hours.", "These runs were for 3 cuts of its faces together."]}}